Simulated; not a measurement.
{"series": "Guests making the same hops into vacancies of amorphous TiSi, in which only the guest changes", "guest": "Be", "host": "amorphous TiSi", "what": "One Be atom on a site of Ti, hopping into a vacancy of that site's element beside it. A real glass needn't diffuse by vacancies, which can close up, above all when it's warm.", "method": "Plane-wave PAW DFT in our DFT code, in neutral cells at the host's own lattice, with a Gaussian smearing of 0.1 eV and no vibrational terms. r²SCAN relaxed the atoms to about 0.025 eV/Å, and ran climbing-image elastic bands to 0.06, at the one k-point (¼, ¼, ¼) and without the program's default test that a top has only one unstable direction. Its energies are single points with a search for lower electronic states, on a shifted 2×2×2 mesh, with a smooth cutoff centred on 510 eV, and are extrapolated to no smearing. PBEsol and RPBE have the same structures, scaled to the host's volume in that functional, with no relaxation or search of their own, so a very low barrier can come out negative. They start from r²SCAN's state, or for a foreign guest from V to Ni afresh, with a moment on it.", "search": "The learned potential PET-MAD-S 1.6 tried 24 random vacancies, each with up to three of its nearest like atoms. 23 stayed open at both ends of a hop with a barrier, and each took its easiest such hop. r²SCAN ran 12 of them for the host's own atom, and these are among those that it confirmed. So they aren't a fair sample of all its sites, and probably favour that atom over a guest. A guest starts from that atom's band. The potential also relaxed three bowed paths for it, and r²SCAN ran the lowest that went another way, if that was about as low. Other neighbours' hops, and the vacancy's way back round the guest, weren't tried.", "definitions": "The substitution energy is that of exchanging a host atom for the guest, with both elements as reservoirs. It and the binding count from any lower state to which the host relaxed once its atom was put back (host_settled_by_eV). A vacancy's formation energy is against its own element too. The binding is positive where the guest makes the vacancy cheaper to form. The barrier is the path's top over its start. The activation over the host's own atom is the guest's barrier, less that atom's on the same hop and less the binding. An element's reference is its crystal, relaxed in each functional: hexagonal close-packed Be; hexagonal close-packed Ti. A rate is (kT/h) exp(−barrier/kT), with that prefactor assumed, for a guest that is already at the start. It ignores the hop back, and so is no rate of diffusion. Neighbours lie within 0.45 Å of the sum of the two covalent radii. Charges and volumes are Bader's, and are null where the program warned of unstable basins at or beside the guest, and for Be, whose charges proved erratic. Moments are Hirshfeld's, and in a host that is otherwise no magnet a small one on the cell alone may be an artefact. atoms_near lists those within 3.6 Å of the guest, by their x, y and z from it in Å. band is at the one k-point, and gives each image's distance of the guest from its start in Å, and its energy in eV. Of the other bands, an unfinished one was usually stopped as too high, so its top is no saddle, and one to no well ends under 0.05 eV below its top. band's_warnings are the program's own codes. estimated_change_at_a_relaxed_volume_eV comes from the pressures and the bulk modulus, and isn't included in any value.", "lab_check": "This sort of host hasn't been checked. In metallic glasses, changes between guests in the main method's mean activation over the host's own atom missed those in measured activation energies of diffusion by 105% of their size.", "known_errors": "Sites differ, and one guest's barriers in one host scatter by a median 60% of their mean. A missed path leaves a barrier too high. Twice as many bowed paths from another seed moved 48 barriers by a mean of 0.000 eV (0.0% of their mean size). Going from the one k-point to the mesh moved 1309 barriers of voids and vacancies by a mean of 0.05 eV (5% of their mean size), and a 3×3×3 mesh then moved 16 voids' barriers by a mean of 0.02 eV (1% of their mean size). VASP's r²SCAN, on the same structures, differed from 23 barriers by a mean of 0.005 eV (0.5% of their mean size). The test of a top's order left 13 voids' barriers unchanged, 12 of them in metallic glasses. Three more, in trial cells of nitrides, gave no comparison, as the repeat found a lower start. No larger cell was tried.", "the_host": {"cells": "3 periodic cells with no surface, chosen from four or five for a low energy and no strong Bragg peak, though so small a cell can be partly ordered or demixed. Learned potentials quenched them from the melt (NEP89, under 1 GPa, at about 2, 10 and 30 K/ps). The learned PET-MAD-S 1.6 annealed each briefly and kept whichever of 450 or more local disturbances, swaps of unlike atoms among them, lowered it, and r²SCAN relaxed it to about zero stress. Such a glass can still settle further, and a deposited film can be more porous, less pure or crystalline.", "atoms_in_a_cell": {"Si": 54, "Ti": 54}, "in_r²SCAN_without_spin": {"density_g_cm3": 4.21, "one_cell's_rough_bulk_modulus_GPa": 140, "states_at_the_Fermi_level_per_eV_and_atom": 0.58, "mean_Bader_charges_e": {"Si": -1.16, "Ti": 1.16}}}, "over_the_hops": {"on_Ti_sites": {"substitution_energy_eV": {"count": 4, "mean": {"r²SCAN": 1.82, "PBEsol": 1.75, "RPBE": 1.68}, "r²SCAN's_range": [1.19, 2.47], "r²SCAN's_standard_error": 0.31, "methods'_agreement_beyond_0.05_eV": {"on_each_member's_sign": {"agree": 4, "disagree": 0}, "on_each_pair's_order": {"agree": 6, "disagree": 0}}}, "binding_to_the_vacancy_eV": {"count": 1, "mean": {"r²SCAN": -0.44, "PBEsol": -0.47, "RPBE": -0.42}, "methods'_agreement_beyond_0.05_eV": {"on_each_member's_sign": {"agree": 1, "disagree": 0}}}, "barrier_eV": {"count": 4, "mean": {"r²SCAN": 0.28, "PBEsol": 0.24, "RPBE": 0.24}, "r²SCAN's_range": [0.16, 0.43], "r²SCAN's_standard_error": 0.06, "methods'_agreement_beyond_0.05_eV": {"on_each_member's_sign": {"agree": 4, "disagree": 0}, "on_each_pair's_order": {"agree": 2, "disagree": 1, "too_close_to_tell": 3}}}, "activation_over_the_host's_own_atom_eV": {"count": 1, "mean": {"r²SCAN": -0.16, "PBEsol": -0.2, "RPBE": -0.11}, "methods'_agreement_beyond_0.05_eV": {"on_each_member's_sign": {"agree": 1, "disagree": 0}}}}}, "hops": [{"hop": 1, "cell": 1, "between_sites_of": "Ti", "barrier_eV": {"r²SCAN": 0.19, "PBEsol": 0.15, "RPBE": 0.18}, "end_over_start_eV": {"r²SCAN": -0.09, "PBEsol": -0.08, "RPBE": -0.07}, "substitution_energy_eV": {"r²SCAN": 1.39, "PBEsol": 1.36, "RPBE": 1.25}, "binding_to_the_vacancy_eV": {"r²SCAN": -0.44, "PBEsol": -0.47, "RPBE": -0.42}, "activation_over_the_host's_own_atom_eV": {"r²SCAN": -0.16, "PBEsol": -0.2, "RPBE": -0.11}, "barrier_of_the_host's_own_atom_eV": {"r²SCAN": 0.79, "PBEsol": 0.83, "RPBE": 0.7}, "vacancy's_formation_energy_with_no_guest_eV": {"r²SCAN": 2.57, "PBEsol": 2.69, "RPBE": 2.38}, "log10_of_the_hop's_rate_per_s": {"100 °C": {"r²SCAN": 10.3, "PBEsol": 10.9, "RPBE": 10.5, "spread": 0.6}, "400 °C": {"r²SCAN": 11.7, "PBEsol": 12.0, "RPBE": 11.8, "spread": 0.3}}, "in_r²SCAN": {"with_no_vacancy": {"distance_from_the_site_Å": 0.6, "neighbours": {"Si": {"count": 1, "shortest_Å": 2.39, "mean_Å": 2.39}, "Ti": {"count": 5, "shortest_Å": 2.6, "mean_Å": 2.72}}, "charge_e": null, "moment_μB": 0.0}, "at_the_start": {"neighbours": {"Si": {"count": 3, "shortest_Å": 2.35, "mean_Å": 2.39}, "Ti": {"count": 4, "shortest_Å": 2.61, "mean_Å": 2.69}}, "charge_e": null, "moment_μB": 0.0, "atoms_near": "Si -1.64 -1.40 0.93; Si 0.45 -2.26 -0.67; Si 1.91 -1.19 0.93; Si -0.38 2.13 1.44; Ti -1.19 -0.95 -2.12; Ti -0.04 -0.21 2.60; Ti 2.04 1.34 1.07; Ti -2.59 1.07 0.62; Si -2.28 1.37 -1.99; Ti 0.19 2.33 -2.48; Si 2.47 2.12 -1.33; Si -1.38 3.25 -0.67"}, "at_the_top": {"neighbours": {"Si": {"count": 2, "shortest_Å": 2.39, "mean_Å": 2.39}, "Ti": {"count": 3, "shortest_Å": 2.55, "mean_Å": 2.69}}, "charge_e": null, "moment_μB": 0.0, "atoms_near": "Si -0.16 -2.38 -0.05; Si 1.36 -1.31 1.48; Ti 1.45 1.25 1.69; Ti -1.77 -1.08 -1.54; Si 1.84 1.90 -0.73; Ti -0.41 2.18 -1.91; Si -0.99 2.00 2.01; Si -2.19 -1.51 1.41; Si 0.07 -0.02 -3.03; Ti -0.62 -0.33 3.12; Si -2.87 1.23 -1.43; Ti -3.19 0.96 1.20"}, "moving_most_across_the_top": "the guest", "at_the_end": {"neighbours": {"Si": {"count": 4, "shortest_Å": 2.36, "mean_Å": 2.43}, "Ti": {"count": 4, "shortest_Å": 2.58, "mean_Å": 2.77}}, "charge_e": null, "moment_μB": 0.0}, "jump_Å": 3.16, "neighbours_left_behind": 5, "other_atoms_that_moved_over_1_Å": [], "band": [[0.0, 0.0], [0.8, 0.19], [1.4, 0.05], [1.7, -0.12], [2.1, -0.18], [2.5, -0.09], [2.9, -0.1], [3.2, -0.17]], "moved_with_spin": false, "rise_in_the_cell's_pressure_from_start_to_top_GPa": -0.09, "estimated_change_at_a_relaxed_volume_eV": {"barrier": 0.0}}}, {"hop": 2, "cell": 1, "between_sites_of": "Ti", "no_binding": "The guest's places with and without the vacancy are 1.0 Å apart, so the difference between two sites might count as binding.", "doubts": ["At the start, the guest lies over 1 Å from its place in the hop of the host's own atom.", "Some of these results are doubtful; see the notes after them."], "barrier_eV": {"r²SCAN": 0.16, "PBEsol": 0.21, "RPBE": 0.13}, "end_over_start_eV": {"r²SCAN": 0.15, "PBEsol": 0.26, "RPBE": 0.11}, "substitution_energy_eV": {"r²SCAN": 2.21, "PBEsol": 2.01, "RPBE": 1.99}, "barrier_of_the_host's_own_atom_eV": {"r²SCAN": 0.69, "PBEsol": 0.48, "RPBE": 0.59}, "vacancy's_formation_energy_with_no_guest_eV": {"r²SCAN": 2.22, "PBEsol": 2.21, "RPBE": 2.04}, "log10_of_the_hop's_rate_per_s": {"100 °C": {"r²SCAN": 10.8, "PBEsol": 10.1, "RPBE": 11.2, "spread": 1.1}, "400 °C": {"r²SCAN": 12.0, "PBEsol": 11.6, "RPBE": 12.2, "spread": 0.6}}, "in_r²SCAN": {"with_no_vacancy": {"distance_from_the_site_Å": 0.6, "neighbours": {"Si": {"count": 3, "shortest_Å": 2.33, "mean_Å": 2.41}, "Ti": {"count": 3, "shortest_Å": 2.62, "mean_Å": 2.74}}, "charge_e": null, "moment_μB": 0.0}, "at_the_start": {"neighbours": {"Si": {"count": 4, "shortest_Å": 2.46, "mean_Å": 2.48}, "Ti": {"count": 3, "shortest_Å": 2.66, "mean_Å": 2.74}}, "charge_e": null, "moment_μB": 0.0, "atoms_near": "Si 0.82 2.12 -0.93; Si 0.35 0.02 -2.44; Si 0.69 -2.20 0.97; Si 1.33 -0.26 2.12; Si -2.05 1.15 1.15; Ti 0.22 2.02 1.71; Si -2.27 -1.56 -0.11; Ti -0.07 -2.32 -1.52; Ti -1.17 -0.85 2.38; Ti 3.01 1.52 0.82; Si -1.96 -0.48 -2.94; Ti -1.78 3.09 -0.49"}, "at_the_top": {"neighbours": {"Si": {"count": 4, "shortest_Å": 2.37, "mean_Å": 2.39}, "Ti": {"count": 3, "shortest_Å": 2.69, "mean_Å": 2.82}}, "charge_e": null, "moment_μB": 0.0, "atoms_near": "Si -0.47 -2.01 1.15; Si -0.67 0.18 -2.29; Si -0.21 2.28 -0.73; Si 0.28 -0.16 2.39; Ti 1.92 1.60 1.00; Si 2.53 -0.84 0.37; Ti -1.07 -2.17 -1.35; Si 2.14 0.85 -1.69; Ti -0.79 2.15 1.93; Si 1.47 -2.40 -1.26; Ti -2.23 -0.69 2.65; Si -3.28 -1.45 0.15"}, "moving_most_across_the_top": "the guest", "at_the_end": {"neighbours": {"Si": {"count": 5, "shortest_Å": 2.32, "mean_Å": 2.41}, "Ti": {"count": 2, "shortest_Å": 2.63, "mean_Å": 2.66}}, "charge_e": null, "moment_μB": 0.0}, "jump_Å": 1.81, "neighbours_left_behind": 4, "other_atoms_that_moved_over_1_Å": [], "band": [[0.0, 0.0], [0.2, 0.02], [0.5, 0.09], [0.9, 0.14], [1.1, 0.14], [1.1, 0.14], [1.3, 0.1], [1.4, 0.09], [1.6, 0.1], [1.7, 0.1], [1.8, 0.1]], "band's_warnings": ["neb_end_point"], "moved_with_spin": false, "rise_in_the_cell's_pressure_from_start_to_top_GPa": 0.19, "estimated_change_at_a_relaxed_volume_eV": {"barrier": 0.02}}, "notes_on_the_results": {"doubts": ["The end lies under 0.05 eV below the top, on the band or in the single points, so the guest may fall straight back."]}}, {"hop": 3, "cell": 2, "between_sites_of": "Ti", "no_binding": "The guest's places with and without the vacancy are 1.4 Å apart, so the difference between two sites might count as binding.", "doubts": ["At the start, the guest lies over 1 Å from its place in the hop of the host's own atom.", "Some of these results are doubtful; see the notes after them."], "barrier_eV": {"r²SCAN": 0.43, "PBEsol": 0.45, "RPBE": 0.34}, "end_over_start_eV": {"r²SCAN": -0.11, "PBEsol": 0.09, "RPBE": -0.12}, "substitution_energy_eV": {"r²SCAN": 1.19, "PBEsol": 1.13, "RPBE": 1.17}, "barrier_of_the_host's_own_atom_eV": {"r²SCAN": 1.09, "PBEsol": 1.05, "RPBE": 1.0}, "vacancy's_formation_energy_with_no_guest_eV": {"r²SCAN": 1.97, "PBEsol": 2.03, "RPBE": 1.84}, "log10_of_the_hop's_rate_per_s": {"100 °C": {"r²SCAN": 7.1, "PBEsol": 6.8, "RPBE": 8.2, "spread": 1.4}, "400 °C": {"r²SCAN": 9.9, "PBEsol": 9.8, "RPBE": 10.6, "spread": 0.8}}, "in_r²SCAN": {"with_no_vacancy": {"distance_from_the_site_Å": 0.4, "neighbours": {"Si": {"count": 2, "shortest_Å": 2.26, "mean_Å": 2.36}, "Ti": {"count": 7, "shortest_Å": 2.66, "mean_Å": 2.84}}, "charge_e": null, "moment_μB": 0.0}, "at_the_start": {"neighbours": {"Si": {"count": 2, "shortest_Å": 2.44, "mean_Å": 2.44}, "Ti": {"count": 4, "shortest_Å": 2.64, "mean_Å": 2.76}}, "charge_e": null, "moment_μB": 0.0, "cell's_moment_μB": 0.9, "atoms_near": "Si -1.37 -0.23 -2.01; Si 1.09 -2.17 0.26; Ti 1.11 -0.89 -2.22; Ti 2.62 -0.05 0.48; Si 1.73 1.41 -1.50; Si -1.58 0.27 2.19; Ti 0.74 1.46 2.31; Si 1.21 -1.00 2.39; Ti -2.82 0.74 -0.19; Si -1.23 -3.14 0.31; Si 2.17 2.62 0.48"}, "at_the_top": {"neighbours": {"Si": {"count": 3, "shortest_Å": 2.33, "mean_Å": 2.34}, "Ti": {"count": 2, "shortest_Å": 2.62, "mean_Å": 2.66}}, "charge_e": null, "moment_μB": 0.0, "atoms_near": "Si -0.27 1.60 1.66; Si -0.03 -2.15 -0.91; Si -2.26 -0.49 -0.56; Si 2.39 -0.85 -0.35; Ti -1.46 1.97 -0.92; Si -0.04 0.70 -2.57; Ti 1.03 -1.87 1.66; Si -0.84 -0.49 2.80; Si 2.49 0.26 1.75"}, "moving_most_across_the_top": "the guest", "at_the_end": {"neighbours": {"Si": {"count": 4, "shortest_Å": 2.16, "mean_Å": 2.21}, "Ti": {"count": 4, "shortest_Å": 2.58, "mean_Å": 2.69}}, "charge_e": null, "moment_μB": 0.0, "cell's_moment_μB": 0.8}, "jump_Å": 2.9, "neighbours_left_behind": 5, "other_atoms_that_moved_over_1_Å": ["Si 1.1"], "band": [[0.0, 0.0], [0.0, 0.03], [0.0, 0.03], [0.2, 0.04], [1.1, 0.33], [1.4, 0.39], [1.9, 0.5], [2.5, 0.28], [2.8, 0.08], [2.9, 0.02], [2.9, -0.07]], "other_bands'_tops_eV": ["0.50"], "moved_with_spin": false, "rise_in_the_cell's_pressure_from_start_to_top_GPa": 0.2, "estimated_change_at_a_relaxed_volume_eV": {"barrier": 0.01}}, "notes_on_the_results": {"doubts": ["At the end, the guest lies over 1 Å from its place in the hop of the host's own atom."]}}, {"hop": 4, "cell": 3, "between_sites_of": "Ti", "no_binding": "The guest's places with and without the vacancy are 1.9 Å apart, so the difference between two sites would count as binding.", "doubts": ["At the start, the guest lies over 1 Å from its place in the hop of the host's own atom."], "barrier_eV": {"r²SCAN": 0.34, "PBEsol": 0.15, "RPBE": 0.3}, "end_over_start_eV": {"r²SCAN": -0.25, "PBEsol": -0.3, "RPBE": -0.26}, "substitution_energy_eV": {"r²SCAN": 2.47, "PBEsol": 2.48, "RPBE": 2.31}, "barrier_of_the_host's_own_atom_eV": {"r²SCAN": 1.08, "PBEsol": 1.18, "RPBE": 1.02}, "vacancy's_formation_energy_with_no_guest_eV": {"r²SCAN": 2.47, "PBEsol": 2.56, "RPBE": 2.29}, "log10_of_the_hop's_rate_per_s": {"100 °C": {"r²SCAN": 8.2, "PBEsol": 10.8, "RPBE": 8.9, "spread": 2.6}, "400 °C": {"r²SCAN": 10.6, "PBEsol": 12.0, "RPBE": 10.9, "spread": 1.4}}, "in_r²SCAN": {"with_no_vacancy": {"distance_from_the_site_Å": 1.0, "neighbours": {"Si": {"count": 4, "shortest_Å": 2.32, "mean_Å": 2.37}, "Ti": {"count": 3, "shortest_Å": 2.73, "mean_Å": 2.87}}, "charge_e": null, "moment_μB": 0.0}, "at_the_start": {"neighbours": {"Si": {"count": 3, "shortest_Å": 2.19, "mean_Å": 2.29}, "Ti": {"count": 3, "shortest_Å": 2.48, "mean_Å": 2.63}}, "charge_e": null, "moment_μB": 0.0, "cell's_moment_μB": 0.6, "atoms_near": "Si 0.99 1.90 -0.45; Si -0.97 -1.02 1.68; Si 1.41 -1.19 1.65; Ti 2.37 -0.23 -0.68; Ti -0.13 1.57 2.19; Ti 0.03 -2.66 -0.58; Si 0.93 -1.21 -2.68; Ti -2.78 0.72 1.20; Ti 2.67 1.18 1.94; Si -2.29 -2.11 -1.61"}, "at_the_top": {"neighbours": {"Si": {"count": 2, "shortest_Å": 2.31, "mean_Å": 2.32}, "Ti": {"count": 2, "shortest_Å": 2.68, "mean_Å": 2.7}}, "charge_e": null, "moment_μB": 0.0, "atoms_near": "Si -0.01 -1.40 1.84; Si 1.82 1.44 -0.24; Ti -2.14 0.19 1.60; Ti 0.79 1.10 2.35; Si -2.69 1.03 -0.89; Si -1.35 -2.57 -1.42; Ti 3.17 -0.68 -0.41; Ti 0.94 -3.12 -0.38; Si -1.64 -0.76 -2.83; Si 0.76 2.34 -2.33; Si 2.37 -1.60 1.98; Si 1.85 -1.66 -2.46; Ti -1.93 -2.77 1.09"}, "moving_most_across_the_top": "the guest", "at_the_end": {"neighbours": {"Si": {"count": 3, "shortest_Å": 2.28, "mean_Å": 2.32}, "Ti": {"count": 4, "shortest_Å": 2.53, "mean_Å": 2.7}}, "charge_e": null, "moment_μB": 0.0, "cell's_moment_μB": 0.7}, "jump_Å": 3.07, "neighbours_left_behind": 4, "other_atoms_that_moved_over_1_Å": [], "band": [[0.0, 0.0], [0.3, 0.04], [0.7, 0.24], [1.1, 0.33], [1.5, 0.17], [1.9, -0.1], [2.2, -0.22], [2.5, -0.25], [2.8, -0.27], [3.0, -0.28], [3.1, -0.31]], "other_bands'_tops_eV": ["0.71"], "moved_with_spin": false, "rise_in_the_cell's_pressure_from_start_to_top_GPa": -0.35, "estimated_change_at_a_relaxed_volume_eV": {"barrier": 0.0}}}], "run_times": ["r²SCAN relaxations and elastic bands in our DFT code, for a hop into a vacancy, 4 runs (107 atoms): 23 to 32 s each on one H200.", "searches for lower electronic states, and single points in r²SCAN, PBEsol and RPBE, in our DFT code, 6 runs (107 to 108 atoms): 31 to 106 s each on one H200.", "a search for paths on the learned potential PET-MAD-S 1.6, 4 runs (107 atoms): 190 to 798 s each on 4 vCPUs (AMD EPYC, Intel Xeon).", "r²SCAN relaxations and elastic bands in our DFT code, for a hop into a vacancy, 4 runs (107 atoms): 31 to 76 s each on one H100.", "searches for lower electronic states, and single points in r²SCAN, PBEsol and RPBE, in our DFT code, 9 runs (107 to 108 atoms): 31 to 137 s each on one H100.", "r²SCAN relaxations in our DFT code, of a guest on the host's site, 4 runs (108 atoms): 157 to 174 s each on 8 vCPUs (AMD EPYC 9755).", "r²SCAN relaxation of an element's crystal in our DFT code, 2 runs (2 atoms): 7 to 12 s each on 8 vCPUs (AMD EPYC).", "PBEsol relaxation of an element's crystal in our DFT code, 2 runs (2 atoms): 6 to 8 s each on 8 vCPUs (AMD EPYC).", "RPBE relaxation of an element's crystal in our DFT code, 2 runs (2 atoms): 6 to 8 s each on 8 vCPUs (AMD EPYC)."]}